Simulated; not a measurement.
{"formula": "Pb2CdUS6", "space_group": "R3", "property": "band gap", "method": {"name": "HSE06, without phonons or spin–orbit coupling, but for the values that name the coupling", "program": "dft", "known_error": "In our three tests on gaps that end in an empty f level, HSE06 without spin–orbit coupling lay 0 to 1.1 eV above the measured optical gap."}, "notes": ["HSE06's band edges were sought on its k-mesh, at points where the ground state's bands lie at or near their edges, and where its own levels pointed to a narrower gap. So a place that symmetry doesn't fix is usually taken from those bands, and is only rough.", "The change that spin–orbit coupling makes to the gap is from HSE06 made self-consistent with it.", "Coordinates of k are in the reciprocal axes of the conventional cell.", "The remaining notes are on the crystal's structure and ground state.", "The ground state's two gaps alone don't show whether spin–orbit coupling has inverted the bands."], "structure": {"cell": {"a": 7.066, "c": 17.575}, "sites": [["Pb", "3a", 0, 0, 0], ["Pb", "3a", 0, 0, 0.492], ["Cd", "3a", 0, 0, 0.2137], ["U", "3a", 0, 0, 0.705], ["S", "9b", 0.0007, 0.4043, 0.4483], ["S", "9b", 0.072, 0.7126, 0.2818]], "relaxed_in": "r²SCAN+rVV10", "starting_structure": "a calculated one from the Alexandria database"}, "values": {"band_gap_eV": 1.89, "gap_type": "indirect", "valence_top_at": "near k = (0.3, −0.07, 1.28)", "conduction_bottom_at": "zone-boundary point k = (0, 0, 1.5)", "least_direct_gap_eV": 1.99, "least_direct_gap_at": "zone-boundary point k = (0, 0, 1.5)", "band_gap_with_spin_orbit_eV": 1.71, "gap_type_with_spin_orbit": "indirect, but nearly direct", "least_direct_gap_with_spin_orbit_eV": 1.72}, "ground_state": {"method": "r²SCAN+rVV10", "program": "dft", "energy_above_hull_meV_per_atom": 87, "band_gap_eV": 1.09, "band_gap_with_spin_orbit_eV": 0.83, "magnetic_order": "none"}, "notes_on_the_results": {"notes": ["At their nearest, the two edges' k-points lie 0.29 Å⁻¹ apart."]}, "run_times": {"this_property": ["HSE06 single point with band energies, 2 runs (10 atoms): 82 s (50 k-points, bands at 7 k-points) and 2.7 min (4×4×4 k-mesh, bands at 5 k-points) on 16 vCPUs.", "HSE06+SOC single point with band energies, 2 runs (10 atoms, 50 k-points): 7.0 min (bands at 1 k-point) and 8.1 min (bands at 3 k-points) on 16 vCPUs (Intel Xeon).", "Together these used 5.1 vCPU-hours."]}}